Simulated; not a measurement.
{"formula": "La2RhCu4Ga3", "space_group": "P-4m2", "property": "orbital make-up of the electronic states", "method": {"name": "r²SCAN, with Löwdin's projections of the states", "program": "our DFT code", "known_error": "In our tests on 61 crystals, our DFT code and VASP agreed within 0.05 eV on a centre and 1 point on a share nine times in ten, but another choice of orbitals often changes a share by 10 to 60% of itself, and typically moves a centre by 0.1 eV, or by 0.3 for an early metal's d and 0.7 for a metal's p."}, "notes": ["Our DFT code projects the states on free atoms' orbitals, made orthogonal by Löwdin's method, and our own script averages over energy, so counts and shares are approximate.", "A shell's centre is the mean energy of the middle 80% of its filled states, over all its element's atoms, and its marks are the means around their 10% and 90% points. Its count includes its share of the bonds, so a formally empty shell has one too.", "Energies are from the Fermi level, and states are counted down to −12 eV, or −17 for La 5d, Ga 4s and Ga 4p. A shell may have gaps between its marks, so its centre is a mean and needn't be a level. Weight in a distant band can pull a mark far out, and the centre too.", "Densities of states are of both spins, and are converged to about 5%, except beside narrow peaks and in dips. Those at the Fermi level are averaged over about 0.1 eV, so beside a steep edge they take in its tail.", "The rest of the states lies in shells that aren't named, such as most elements' outer s, or in no orbital, as between the atoms. Most metals' empty p shells aren't projected on, so their neighbours' counts and shares take in part of that weight.", "The d shell of La is wide enough to take in part of the neighbours' states, so its weight in the filled states and at the Fermi level can be too high.", "The f shell of La is empty in the free atom, so its count is mixed in from other states, and its weight in the filled states and at the Fermi level depends much on the projection."], "structure": {"cell": {"a": 4.192, "c": 10.27}, "sites": [["La", "2g", 0, 0.5, 0.244], ["Rh", "1a", 0, 0, 0], ["Cu", "1c", 0.5, 0.5, 0.5], ["Cu", "1d", 0, 0, 0.5], ["Cu", "2g", 0, 0.5, 0.863], ["Ga", "1b", 0.5, 0.5, 0], ["Ga", "2g", 0, 0.5, 0.6222]], "relaxed_in": "r²SCAN", "starting_structure": "a calculated one from the Alexandria database"}, "values": {"filled_shells": {"La 5d": {"electrons_per_atom": 2.2, "centre_eV": -2.45, "lower_mark_eV": -6.5, "upper_mark_eV": -0.3}, "La 4f": {"electrons_per_atom": 0.2, "centre_eV": -1.76, "lower_mark_eV": -4.3, "upper_mark_eV": -0.2}, "Rh 4d": {"electrons_per_atom": 8.5, "centre_eV": -2.1, "lower_mark_eV": -4.0, "upper_mark_eV": -0.6}, "Cu 3d": {"electrons_per_atom": 9.7, "centre_eV": -3.25, "lower_mark_eV": -3.9, "upper_mark_eV": -2.2}, "Ga 4s": {"electrons_per_atom": 1.3, "centre_eV": -6.52, "lower_mark_eV": -8.1, "upper_mark_eV": -1.8}, "Ga 4p": {"electrons_per_atom": 2.5, "centre_eV": -2.53, "lower_mark_eV": -5.4, "upper_mark_eV": -0.4}}, "states_at_the_fermi_level_per_eV_per_atom": 0.59, "mean_states_per_eV_per_atom_in_ranges_from_the_fermi_level": {"−1.5 to 0 eV": 0.69, "−0.3 to 0 eV": 0.61, "0 to 0.3 eV": 0.55, "0 to 1.5 eV": 0.5}, "shares_at_the_fermi_level_percent": {"Ga 4p": 33, "La 5d": 26, "Rh 4d": 13, "Cu 3d": 10, "Ga 4s": 4, "La 4f": 3, "the rest": 9}, "states_at_the_fermi_level_per_eV_per_atom_of_its_element": {"La 5d": 0.77, "La 4f": 0.1, "Rh 4d": 0.79, "Cu 3d": 0.15, "Ga 4s": 0.072, "Ga 4p": 0.66}}, "ground_state": {"method": "r²SCAN", "program": "our DFT code", "energy_above_hull_meV_per_atom": 101, "magnetic_order": "none"}, "notes_on_the_results": {"notes": ["Within 1.5 eV of the Fermi level the density of states, per eV and atom and averaged over about 0.1 eV, is highest (0.88) at −1.40 eV. Within 1.5 eV of the Fermi level it is lowest (0.39) at +1.35 eV."]}, "run_times": {"this_property": ["Our DFT code, r²SCAN single point with density of states (10 atoms, 324 k-points, 1,792-point k-mesh for the density of states): 36 s on 16 vCPUs (AMD EPYC)."]}}